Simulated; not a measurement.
{"formula": "Rb2NpZrO6", "space_group": "Fm-3m", "property": "electric field gradients and quadrupole couplings", "method": {"name": "r²SCAN+U (U = 1 eV on Np)", "program": "dft", "known_error": "In our tests on 74 crystals, none a known magnet or with a U, 83 quadrupole couplings lay typically 10% from the measured ones, but small ones can be far off, and in four salts with nearly degenerate d orbitals Fe's Mössbauer splittings were mostly 1.6 to 3 times too large."}, "notes": ["The gradients are for atoms at rest. Vzz is the tensor's principal value of largest size. A coupling is the size of eQVzz/h, for the isotope's tabulated quadrupole moment Q (Stone, IAEA, INDC(NDS)-0833, 2021).", "Spin–orbit coupling is left out, which can move the gradients at and beside Np. In our tests it moved some heavy elements' by next to nothing, and Bi's in Bi₂Se₃ by over half.", "The gradients are those of the magnetic state, whose order, uneven filling of the orbitals or slight distortion can give a site a gradient or an asymmetry that the structure's symmetry forbids. Where it makes a site's atoms differ, the largest is given. An NQR line leaves out the hyperfine field of that order, which would split it.", "The remaining notes are on the crystal's structure and ground state.", "The ground state's moments on neptunium are the spins alone, without the orbital moments that spin–orbit coupling brings. The real moments on neptunium, and their order, may be quite different, or they may vanish.", "With spin–orbit coupling a gap in r²SCAN+U is usually too narrow, so it needn't be nearer the real one than the gap without.", "r²SCAN+U can choose the wrong magnetic order, or give one to a crystal that really has none."], "caution": "The crystal's structure or ground state is in some doubt; see the notes after the results.", "values": {"sites": {"Rb": {"Vzz_1e21_V_per_m2": 0.0}, "Np": {"Vzz_1e21_V_per_m2": 0.0}, "Zr": {"Vzz_1e21_V_per_m2": -0.007, "asymmetry": 0.0, "isotope": "91Zr", "quadrupole_coupling_size_MHz": 0.03, "highest_NQR_line_MHz": 0.009}, "O": {"Vzz_1e21_V_per_m2": 3.37, "asymmetry": 0.0, "Vzz_axis": "along ⟨100⟩ (along its bonds to Np and Zr)", "isotope": "17O", "quadrupole_coupling_size_MHz": 2.09, "highest_NQR_line_MHz": 0.626}}}, "structure": {"cell": {"a": 8.416}, "sites": [["Rb", "8c", 0.25, 0.25, 0.25], ["Np", "4a", 0, 0, 0], ["Zr", "4b", 0.5, 0.5, 0.5], ["O", "24e", 0.2478, 0, 0]], "relaxed_in": "r²SCAN+U (U = 1 eV on Np)", "starting_structure": "a calculated one from the Alexandria database"}, "ground_state": {"method": "r²SCAN+U", "program": "dft", "energy_above_hull_meV_per_atom": 45, "magnetic_order": "antiferromagnetic"}, "notes_on_the_results": {"notes": ["Among the atoms of O, Vzz lies along 3 different directions.", "By Löwdin's projections, O's p orbital along the axis of Vzz holds 1.54 electrons, and the two across it 1.68 each on average. These counts move charge from anions to cations, so they compare only between sites with like neighbours, and to about 0.03 electron. In our tests an imbalance of under 0.2 electron followed the gradient poorly.", "The remaining notes are on the crystal's structure and ground state.", "The electrons with a U may settle in several states, and this is the lowest that a search found in this cell."]}, "run_times": {"this_property": ["r²SCAN+U single point with electric field gradients (20 atoms, 256 k-points, spin-polarised): 31 s on 16 vCPUs (Intel Xeon).", "r²SCAN+U single point (20 atoms, 256 k-points, spin-polarised): 49 s on 16 vCPUs (Intel Xeon).", "Together these used 21 vCPU-minutes."]}}